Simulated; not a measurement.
{"material": "amorphous Sn₀.₇Al₀.₃O₁.₈₅ on InGaAs₂", "family": "amorphous insulators on silicon, germanium and other cubic channels", "design": {"channel": "InGaAs2", "host": "Sn", "guest": "Al", "share": 0.3, "nitrogen": 0}, "what": "one periodic stack of amorphous Sn₀.₇Al₀.₃O₁.₈₅ and InGaAs₂(001), with two interfaces", "formula": "Al16Ga24In24Sn38As40O112", "method": "A stack is periodic, with two abrupt interfaces on InGaAs₂(001), and has no native oxide, interlayer, hydrogen or fixed charge. Both of the channel's faces end in Ga and In. The insulator has just enough extra anions to take the electrons of the faces' cut bonds. The channel is an unstrained, ordered cell of eight atoms, and not a random alloy. The insulator was melted and quenched between the faces by the learned potential PET-MAD, with every mass set to 25 u, under restraints that keep the channel whole, its back bonds free of anions, the anions apart and the film unpolarised. Then r²SCAN relaxed it for up to about eight steps at one k-point, with the channel's inner planes held, and lined up the two sides by the potentials at their atoms. The insulator's edges are medians over 6 cells of the glass alone, which PET-MAD quenched and r²SCAN relaxed. They are from PBE0 with 1/ε∞ of exact exchange, in one snapshot of PET-MAD's zero-point and 300 K vibrations. The channel's edges are HSE06's at r²SCAN's lattice, with the valence edge raised as spin–orbit coupling raises r²SCAN's. The code is our DFT code, but for the channel's lattice and spin–orbit shift and the glass's ε∞, which are VASP's.", "check_against_measurements": {"summary": "This method failed its check, against internal photoemission from one group on 12 channels and photoemission from seven groups on silicon. Between channels, a change in the insulator's conduction edge over the channel's valence edge was 0.68 eV off (root mean square), where 0.5 was allowed and predicting no change gives 0.70. A change of insulator was 0.69 eV off for electrons, against 0.64, and 0.87 for holes, against 0.92. Without silica, both were about twice as far off as predicting no change. Against internal photoemission, the conduction edges of insulators other than silica lay 0.5 eV too low on silicon, on average, and 0.5 eV too high on germanium. Barriers for holes were 0.7 eV too high on average, and Al₂O₃'s and HfO₂'s on silicon 0.9 to 2.3 eV too high. Nine of the alloy channels weren't compared, SiGe among them. The channel's gap, which the barrier for electrons subtracts, is unchecked, as are the density, the permittivity and the bonds.", "properties": {}}, "caveats": ["The potential feels no long-range field, and it sets where the ions near the interface end up, and so the interface's dipole. Melting eight pairs again in r²SCAN moved their mean barriers by up to 0.7 eV, and the standard errors leave that out.", "A stack has a gap if r²SCAN gives it over 0.3 eV at its one k-point. The others are averaged in, and the mean is unsound if they are the majority.", "By our own rule, a cell is partly crystallised if its cations' strongest Bragg peak is over half a perfect crystal's. Glassy ones have 0.15 to 0.4 of it, and some lie between.", "The hybrid's gaps of these glasses can miss those of real films by about 2 eV either way. Silica's is 9.9 eV against a measured 8.9 (Afanas'ev and Stesmans, 2000)."], "this_stack": {"electron_barrier_ev": null, "hole_barrier_ev": null, "r2scan_gap_at_one_k_point_ev": 0.079}, "mean_of_all_stacks": {"electron_barrier_ev": null, "hole_barrier_ev": null, "percent_with_a_gap": 40.0}, "partly_crystallised": false, "strongest_bragg_peak_of_the_cations": 0.188, "mean_atom_of_the_channel_faces": {"bonds_to_insulator_anions": 2.25, "bonds_to_insulator_cations": 0.0, "bonds_along_the_face": 0.0, "share_with_under_four_bonds": 0.0}, "largest_force_left_ev_angstrom": 0.299, "quench_ps": 14.1, "structure_from_learned_potential": {"lattice_angstrom": [[11.782, 0.0, 0.0], [0.0, 11.782, 0.0], [0.0, 0.0, 31.937]], "sites_fractional": [["Ga", 0.9759, 0.9931, 0.4528], ["In", 0.2441, 0.2736, 0.4597], ["Ga", 0.9789, 0.5083, 0.4559], ["In", 0.2164, 0.7201, 0.464], ["Ga", 0.5212, 0.0488, 0.459], ["In", 0.7751, 0.259, 0.4644], ["Ga", 0.4723, 0.4697, 0.4686], ["In", 0.7438, 0.7998, 0.4642], ["As", 0.1007, 0.3801, 0.4127], ["As", 0.3772, 0.1394, 0.4154], ["As", 0.1049, 0.865, 0.4142], ["As", 0.3858, 0.6284, 0.4206], ["As", 0.616, 0.3752, 0.4212], ["As", 0.8836, 0.1359, 0.4091], ["As", 0.6009, 0.893, 0.4133], ["As", 0.8697, 0.6466, 0.4154], ["Ga", 0.0013, 0.2529, 0.3658], ["In", 0.2474, 0.9956, 0.3715], ["Ga", 0.9961, 0.7452, 0.3673], ["In", 0.2543, 0.5036, 0.3724], ["Ga", 0.5042, 0.2556, 0.3703], ["In", 0.7483, 0.0016, 0.3682], ["Ga", 0.4934, 0.7517, 0.3712], ["In", 0.7463, 0.5034, 0.3724], ["As", 0.1151, 0.125, 0.3228], ["As", 0.385, 0.375, 0.3228], ["As", 0.1151, 0.625, 0.3228], ["As", 0.385, 0.875, 0.3228], ["As", 0.6151, 0.125, 0.3228], ["As", 0.885, 0.375, 0.3228], ["As", 0.6151, 0.625, 0.3228], ["As", 0.885, 0.875, 0.3228], ["Ga", 0.0, 0.0, 0.2767], ["In", 0.25, 0.25, 0.2767], ["Ga", 0.0, 0.5, 0.2767], ["In", 0.25, 0.75, 0.2767], ["Ga", 0.5, 0.0, 0.2767], ["In", 0.75, 0.25, 0.2767], ["Ga", 0.5, 0.5, 0.2767], ["In", 0.75, 0.75, 0.2767], ["As", 0.1151, 0.375, 0.2306], ["As", 0.385, 0.125, 0.2306], ["As", 0.1151, 0.875, 0.2306], ["As", 0.385, 0.625, 0.2306], ["As", 0.6151, 0.375, 0.2306], ["As", 0.885, 0.125, 0.2306], ["As", 0.6151, 0.875, 0.2306], ["As", 0.885, 0.625, 0.2306], ["Ga", 0.0, 0.25, 0.1844], ["In", 0.25, 0.0, 0.1844], ["Ga", 0.0, 0.75, 0.1844], ["In", 0.25, 0.5, 0.1844], ["Ga", 0.5, 0.25, 0.1844], ["In", 0.75, 0.0, 0.1844], ["Ga", 0.5, 0.75, 0.1844], ["In", 0.75, 0.5, 0.1844], ["As", 0.1151, 0.125, 0.1383], ["As", 0.385, 0.375, 0.1383], ["As", 0.1151, 0.625, 0.1383], ["As", 0.385, 0.875, 0.1383], ["As", 0.6151, 0.125, 0.1383], ["As", 0.885, 0.375, 0.1383], ["As", 0.6151, 0.625, 0.1383], ["As", 0.885, 0.875, 0.1383], ["Ga", 0.9971, 0.9998, 0.0907], ["In", 0.2523, 0.2508, 0.0923], ["Ga", 0.0032, 0.5029, 0.0926], ["In", 0.2554, 0.752, 0.0897], ["Ga", 0.5023, 0.9986, 0.09], ["In", 0.7532, 0.2468, 0.0925], ["Ga", 0.5019, 0.502, 0.0944], ["In", 0.7524, 0.758, 0.0853], ["As", 0.1205, 0.3824, 0.0471], ["As", 0.4051, 0.1472, 0.0474], ["As", 0.1305, 0.8905, 0.0415], ["As", 0.3982, 0.6231, 0.0473], ["As", 0.6277, 0.3884, 0.0498], ["As", 0.881, 0.1209, 0.0462], ["As", 0.6074, 0.8788, 0.0402], ["As", 0.9181, 0.6369, 0.0426], ["Ga", 0.0032, 0.2485, 0.0069], ["In", 0.2457, 0.0579, 0.0036], ["Ga", 0.072, 0.7392, 0.9931], ["In", 0.2672, 0.4963, 0.0012], ["Ga", 0.5178, 0.2878, 0.9964], ["In", 0.7286, 0.0182, 0.9923], ["Ga", 0.523, 0.7092, 0.9915], ["In", 0.7851, 0.4898, 0.0072], ["Sn", 0.7009, 0.3885, 0.6392], ["O", 0.5862, 0.2166, 0.7365], ["Sn", 0.172, 0.184, 0.9152], ["O", 0.0316, 0.5131, 0.921], ["O", 0.4448, 0.0225, 0.5104], ["O", 0.7749, 0.5476, 0.6464], ["O", 0.7183, 0.6828, 0.7348], ["O", 0.8166, 0.7903, 0.8014], ["Sn", 0.2882, 0.1738, 0.6627], ["Sn", 0.0722, 0.6029, 0.5495], ["O", 0.6144, 0.0394, 0.5786], ["Al", 0.0261, 0.6555, 0.9021], ["Sn", 0.5108, 0.9028, 0.5531], ["Sn", 0.3404, 0.9699, 0.9054], ["Sn", 0.9185, 0.3747, 0.5508], ["O", 0.6272, 0.4071, 0.7013], ["O", 0.3193, 0.4284, 0.7322], ["Sn", 0.5995, 0.0476, 0.7335], ["Sn", 0.6212, 0.5482, 0.7461], ["Sn", 0.7973, 0.6215, 0.8307], ["O", 0.8318, 0.2788, 0.6483], ["O", 0.5183, 0.5059, 0.5203], ["Sn", 0.2421, 0.897, 0.7267], ["O", 0.6295, 0.5976, 0.8068], ["O", 0.8465, 0.942, 0.4814], ["O", 0.953, 0.6289, 0.7919], ["O", 0.2912, 0.4194, 0.588], ["O", 0.198, 0.6568, 0.9727], ["Al", 0.8124, 0.3185, 0.8381], ["O", 0.1345, 0.5357, 0.7155], ["O", 0.7899, 0.2815, 0.8922], ["O", 0.7511, 0.8347, 0.9164], ["Sn", 0.161, 0.3526, 0.7271], ["Sn", 0.451, 0.357, 0.6025], ["O", 0.3474, 0.0346, 0.8441], ["Sn", 0.1683, 0.4458, 0.886], ["O", 0.3938, 0.2722, 0.7983], ["O", 0.1196, 0.1729, 0.9764], ["O", 0.4035, 0.8663, 0.698], ["O", 0.8446, 0.4608, 0.848], ["O", 0.2263, 0.227, 0.5235], ["Sn", 0.4541, 0.321, 0.7233], ["O", 0.9345, 0.9547, 0.8854], ["O", 0.5022, 0.8485, 0.6148], ["O", 0.2995, 0.5095, 0.9221], ["Sn", 0.9465, 0.8743, 0.6021], ["O", 0.6395, 0.9065, 0.8325], ["Sn", 0.3468, 0.1279, 0.5495], ["Sn", 0.1969, 0.8432, 0.5626], ["Sn", 0.7851, 0.7031, 0.6757], ["O", 0.3284, 0.0968, 0.9454], ["O", 0.9235, 0.2322, 0.8145], ["O", 0.7943, 0.5101, 0.9415], ["Al", 0.2704, 0.5693, 0.5994], ["Sn", 0.2984, 0.5967, 0.7382], ["Sn", 0.6464, 0.2058, 0.9185], ["O", 0.1259, 0.1497, 0.8477], ["O", 0.6669, 0.0678, 0.6733], ["Sn", 0.9435, 0.5192, 0.7443], ["O", 0.6759, 0.6538, 0.4831], ["Sn", 0.4757, 0.9297, 0.823], ["Sn", 0.3403, 0.6809, 0.9284], ["Sn", 0.5279, 0.6668, 0.6105], ["O", 0.1292, 0.5813, 0.6216], ["O", 0.4109, 0.6645, 0.864], ["O", 0.7804, 0.4615, 0.7544], ["O", 0.4383, 0.0772, 0.6434], ["O", 0.3658, 0.8196, 0.797], ["O", 0.2419, 0.8075, 0.6209], ["O", 0.0036, 0.3678, 0.7485], ["Sn", 0.2633, 0.7295, 0.8367], ["Sn", 0.529, 0.3177, 0.8293], ["Sn", 0.0693, 0.9891, 0.8543], ["O", 0.901, 0.99, 0.6484], ["O", 0.6502, 0.1213, 0.4811], ["O", 0.5347, 0.4152, 0.7708], ["Sn", 0.8838, 0.1072, 0.7725], ["O", 0.6673, 0.6416, 0.5737], ["Sn", 0.3098, 0.132, 0.7866], ["Al", 0.1791, 0.3123, 0.5698], ["Al", 0.7976, 0.587, 0.5917], ["O", 0.8059, 0.218, 0.7333], ["O", 0.2366, 0.0043, 0.675], ["O", 0.0362, 0.7692, 0.5631], ["O", 0.4698, 0.6402, 0.7309], ["O", 0.5965, 0.2579, 0.6248], ["O", 0.2729, 0.815, 0.8939], ["O", 0.8381, 0.7401, 0.6166], ["O", 0.6289, 0.1714, 0.9807], ["O", 0.2706, 0.3082, 0.8963], ["O", 0.652, 0.8893, 0.5186], ["O", 0.2141, 0.0014, 0.7719], ["Sn", 0.746, 0.6683, 0.9285], ["O", 0.0263, 0.2445, 0.5732], ["Sn", 0.9953, 0.0957, 0.5456], ["O", 0.8403, 0.1846, 0.5246], ["O", 0.8359, 0.8448, 0.7118], ["O", 0.5591, 0.4799, 0.6173], ["O", 0.1666, 0.2361, 0.7744], ["O", 0.8803, 0.9435, 0.9782], ["O", 0.9523, 0.0626, 0.7171], ["O", 0.696, 0.0437, 0.9183], ["Al", 0.6528, 0.9269, 0.8881], ["O", 0.4972, 0.9193, 0.8897], ["O", 0.2356, 0.6155, 0.793], ["O", 0.9704, 0.9836, 0.8008], ["O", 0.6944, 0.2959, 0.8058], ["O", 0.1516, 0.2674, 0.6754], ["Al", 0.8972, 0.8851, 0.9302], ["O", 0.9974, 0.7632, 0.9409], ["O", 0.4689, 0.0386, 0.7735], ["O", 0.5015, 0.4491, 0.8685], ["O", 0.0614, 0.8524, 0.7345], ["O", 0.4193, 0.8007, 0.962], ["O", 0.0841, 0.9779, 0.5804], ["O", 0.3978, 0.3146, 0.6617], ["O", 0.0888, 0.4294, 0.5514], ["O", 0.3393, 0.9683, 0.5749], ["O", 0.9403, 0.6318, 0.6971], ["O", 0.8654, 0.9916, 0.5655], ["O", 0.4844, 0.5877, 0.946], ["Al", 0.5186, 0.7719, 0.707], ["O", 0.8865, 0.6733, 0.8813], ["O", 0.8958, 0.3965, 0.4886], ["O", 0.9121, 0.5617, 0.5576], ["Sn", 0.359, 0.9192, 0.6385], ["Al", 0.9628, 0.9181, 0.6951], ["Sn", 0.8348, 0.1327, 0.6756], ["O", 0.0611, 0.072, 0.4908], ["O", 0.2332, 0.7312, 0.7061], ["O", 0.5541, 0.1901, 0.8673], ["O", 0.6785, 0.6729, 0.985], ["O", 0.2524, 0.1943, 0.6004], ["O", 0.389, 0.3771, 0.9794], ["O", 0.2352, 0.65, 0.5538], ["Al", 0.5812, 0.1096, 0.6266], ["O", 0.238, 0.8521, 0.5046], ["O", 0.1553, 0.632, 0.8743], ["O", 0.1091, 0.4091, 0.8306], ["O", 0.5647, 0.3456, 0.9404], ["O", 0.3317, 0.4162, 0.4697], ["Al", 0.5902, 0.633, 0.5247], ["O", 0.7462, 0.0057, 0.7635], ["O", 0.7769, 0.4195, 0.5818], ["Al", 0.7395, 0.8436, 0.7569], ["O", 0.0417, 0.2996, 0.9031], ["Al", 0.4461, 0.441, 0.9307], ["O", 0.4632, 0.2433, 0.5577], ["Al", 0.7017, 0.3207, 0.748], ["Sn", 0.0977, 0.6714, 0.6717], ["Sn", 0.9065, 0.3929, 0.9201], ["O", 0.1648, 0.0091, 0.9065], ["Al", 0.0769, 0.2703, 0.8183], ["O", 0.5999, 0.8703, 0.7365], ["Al", 0.5375, 0.5906, 0.8541], ["O", 0.897, 0.3417, 0.9799], ["O", 0.0787, 0.6059, 0.4861], ["Sn", 0.9847, 0.8065, 0.7882], ["O", 0.6062, 0.7144, 0.6659], ["O", 0.1097, 0.8285, 0.8301], ["Sn", 0.7365, 0.0362, 0.5263], ["O", 0.6634, 0.6421, 0.8768], ["O", 0.3459, 0.185, 0.7239], ["O", 0.0281, 0.8226, 0.6567], ["O", 0.4857, 0.731, 0.5472], ["O", 0.3803, 0.6151, 0.6308]]}, "structure_after_r2scan": {"lattice_angstrom": [[11.782, 0.0, 0.0], [0.0, 11.782, 0.0], [0.0, 0.0, 31.937]], "sites_fractional": [["Ga", 0.9778, 0.9798, 0.4543], ["In", 0.2492, 0.2587, 0.4623], ["Ga", 0.9774, 0.4839, 0.4554], ["In", 0.2102, 0.7001, 0.4615], ["Ga", 0.5269, 0.0282, 0.4609], ["In", 0.7672, 0.2411, 0.4638], ["Ga", 0.4676, 0.4541, 0.4674], ["In", 0.7505, 0.7789, 0.464], ["As", 0.1049, 0.3637, 0.4136], ["As", 0.3839, 0.1277, 0.4175], ["As", 0.1058, 0.8557, 0.4145], ["As", 0.3864, 0.6187, 0.42], ["As", 0.6141, 0.3636, 0.4205], ["As", 0.8858, 0.1237, 0.4106], ["As", 0.6052, 0.8775, 0.4146], ["As", 0.8752, 0.6324, 0.4155], ["Ga", 0.997, 0.247, 0.3661], ["In", 0.2464, 0.9929, 0.3723], ["Ga", 0.9937, 0.7413, 0.367], ["In", 0.2497, 0.498, 0.372], ["Ga", 0.5014, 0.2494, 0.37], ["In", 0.7446, 0.9965, 0.3688], ["Ga", 0.4912, 0.7464, 0.3704], ["In", 0.7428, 0.4977, 0.3724], ["As", 0.1151, 0.125, 0.3228], ["As", 0.385, 0.375, 0.3228], ["As", 0.1151, 0.625, 0.3228], ["As", 0.385, 0.875, 0.3228], ["As", 0.6151, 0.125, 0.3228], ["As", 0.885, 0.375, 0.3228], ["As", 0.6151, 0.625, 0.3228], ["As", 0.885, 0.875, 0.3228], ["Ga", 0.0, 0.0, 0.2767], ["In", 0.25, 0.25, 0.2767], ["Ga", 0.0, 0.5, 0.2767], ["In", 0.25, 0.75, 0.2767], ["Ga", 0.5, 0.0, 0.2767], ["In", 0.75, 0.25, 0.2767], ["Ga", 0.5, 0.5, 0.2767], ["In", 0.75, 0.75, 0.2767], ["As", 0.1151, 0.375, 0.2306], ["As", 0.385, 0.125, 0.2306], ["As", 0.1151, 0.875, 0.2306], ["As", 0.385, 0.625, 0.2306], ["As", 0.6151, 0.375, 0.2306], ["As", 0.885, 0.125, 0.2306], ["As", 0.6151, 0.875, 0.2306], ["As", 0.885, 0.625, 0.2306], ["Ga", 0.0, 0.25, 0.1844], ["In", 0.25, 0.0, 0.1844], ["Ga", 0.0, 0.75, 0.1844], ["In", 0.25, 0.5, 0.1844], ["Ga", 0.5, 0.25, 0.1844], ["In", 0.75, 0.0, 0.1844], ["Ga", 0.5, 0.75, 0.1844], ["In", 0.75, 0.5, 0.1844], ["As", 0.1151, 0.125, 0.1383], ["As", 0.385, 0.375, 0.1383], ["As", 0.1151, 0.625, 0.1383], ["As", 0.385, 0.875, 0.1383], ["As", 0.6151, 0.125, 0.1383], ["As", 0.885, 0.375, 0.1383], ["As", 0.6151, 0.625, 0.1383], ["As", 0.885, 0.875, 0.1383], ["Ga", 0.9985, 0.9957, 0.0904], ["In", 0.2542, 0.2466, 0.0933], ["Ga", 0.0018, 0.5013, 0.0934], ["In", 0.2489, 0.7532, 0.0916], ["Ga", 0.4963, 0.0057, 0.0928], ["In", 0.7553, 0.2424, 0.0921], ["Ga", 0.5058, 0.4973, 0.0945], ["In", 0.7527, 0.7519, 0.0879], ["As", 0.1114, 0.3683, 0.0488], ["As", 0.4012, 0.1436, 0.0449], ["As", 0.124, 0.877, 0.0396], ["As", 0.3863, 0.6163, 0.0514], ["As", 0.6238, 0.3779, 0.0482], ["As", 0.8772, 0.1098, 0.0447], ["As", 0.6105, 0.8878, 0.0467], ["As", 0.9112, 0.6299, 0.0428], ["Ga", 0.0002, 0.2355, 0.0057], ["In", 0.2448, 0.0393, 0.0043], ["Ga", 0.0598, 0.7181, 0.9935], ["In", 0.2633, 0.4754, 0.008], ["Ga", 0.5141, 0.2795, 0.994], ["In", 0.731, 0.0026, 0.9915], ["Ga", 0.5034, 0.745, 0.0101], ["In", 0.7915, 0.4707, 0.0094], ["Sn", 0.7048, 0.3408, 0.6401], ["O", 0.5869, 0.1682, 0.7397], ["Sn", 0.1642, 0.1558, 0.9165], ["O", 0.0169, 0.4926, 0.9198], ["O", 0.4494, 0.9892, 0.5113], ["O", 0.778, 0.5001, 0.6468], ["O", 0.7164, 0.6353, 0.7328], ["O", 0.8087, 0.7448, 0.7988], ["Sn", 0.2875, 0.1216, 0.665], ["Sn", 0.0756, 0.5604, 0.5483], ["O", 0.6185, 0.0013, 0.5814], ["Al", 0.0198, 0.6324, 0.8996], ["Sn", 0.517, 0.8681, 0.5542], ["Sn", 0.3344, 0.9326, 0.9073], ["Sn", 0.9221, 0.3275, 0.5496], ["O", 0.6338, 0.3582, 0.7032], ["O", 0.3169, 0.3783, 0.7334], ["Sn", 0.5947, 0.9978, 0.736], ["Sn", 0.6256, 0.4988, 0.7459], ["Sn", 0.7995, 0.5844, 0.8327], ["O", 0.833, 0.2283, 0.6507], ["O", 0.5302, 0.4764, 0.5177], ["Sn", 0.2474, 0.8449, 0.7326], ["O", 0.6391, 0.5497, 0.8058], ["O", 0.8493, 0.9254, 0.4829], ["O", 0.9501, 0.5806, 0.7917], ["O", 0.2926, 0.3769, 0.5919], ["O", 0.1902, 0.6307, 0.975], ["Al", 0.8103, 0.2796, 0.8405], ["O", 0.13, 0.4856, 0.7207], ["O", 0.7811, 0.2483, 0.8946], ["O", 0.7271, 0.7862, 0.9186], ["Sn", 0.1594, 0.3019, 0.7304], ["Sn", 0.4512, 0.3111, 0.607], ["O", 0.3374, 0.973, 0.8435], ["Sn", 0.1542, 0.4174, 0.8871], ["O", 0.399, 0.2196, 0.7971], ["O", 0.1161, 0.1514, 0.9773], ["O", 0.4031, 0.8114, 0.6986], ["O", 0.8447, 0.4224, 0.8539], ["O", 0.2364, 0.1955, 0.5252], ["Sn", 0.4512, 0.2688, 0.7268], ["O", 0.9178, 0.9233, 0.8916], ["O", 0.5062, 0.8064, 0.6153], ["O", 0.2993, 0.4962, 0.9149], ["Sn", 0.95, 0.8315, 0.6044], ["O", 0.6296, 0.8618, 0.8348], ["Sn", 0.3498, 0.0883, 0.5505], ["Sn", 0.1999, 0.7989, 0.5649], ["Sn", 0.7866, 0.6555, 0.675], ["O", 0.3229, 0.0705, 0.9432], ["O", 0.9177, 0.1886, 0.817], ["O", 0.7756, 0.5003, 0.9439], ["Al", 0.2715, 0.5269, 0.6025], ["Sn", 0.3013, 0.5465, 0.7413], ["Sn", 0.6357, 0.1745, 0.9182], ["O", 0.112, 0.1123, 0.8543], ["O", 0.6691, 0.0204, 0.6764], ["Sn", 0.948, 0.47, 0.7453], ["O", 0.6998, 0.6292, 0.4862], ["Sn", 0.4646, 0.8557, 0.8246], ["Sn", 0.3317, 0.6565, 0.9378], ["Sn", 0.5314, 0.625, 0.6089], ["O", 0.1343, 0.5329, 0.6266], ["O", 0.4396, 0.6763, 0.843], ["O", 0.785, 0.413, 0.7554], ["O", 0.4421, 0.0298, 0.6476], ["O", 0.3299, 0.7802, 0.7868], ["O", 0.2464, 0.7621, 0.6223], ["O", 0.0008, 0.3148, 0.7504], ["Sn", 0.2576, 0.686, 0.8359], ["Sn", 0.525, 0.286, 0.8286], ["Sn", 0.0561, 0.9481, 0.8613], ["O", 0.9096, 0.9458, 0.6514], ["O", 0.6544, 0.1019, 0.4854], ["O", 0.5281, 0.3738, 0.7709], ["Sn", 0.8796, 0.0576, 0.776], ["O", 0.6727, 0.5964, 0.5747], ["Sn", 0.3119, 0.0785, 0.7879], ["Al", 0.1835, 0.2729, 0.5716], ["Al", 0.8012, 0.5368, 0.5921], ["O", 0.807, 0.1685, 0.7358], ["O", 0.24, 0.953, 0.6776], ["O", 0.0393, 0.7256, 0.5656], ["O", 0.4721, 0.5902, 0.7315], ["O", 0.597, 0.212, 0.6292], ["O", 0.2802, 0.7683, 0.8936], ["O", 0.842, 0.6967, 0.6172], ["O", 0.6272, 0.1562, 0.9802], ["O", 0.2621, 0.2856, 0.8997], ["O", 0.6571, 0.8628, 0.519], ["O", 0.1992, 0.9703, 0.7677], ["Sn", 0.6616, 0.6288, 0.9358], ["O", 0.0355, 0.206, 0.5772], ["Sn", 0.001, 0.0568, 0.5501], ["O", 0.8506, 0.1574, 0.53], ["O", 0.8327, 0.7987, 0.7095], ["O", 0.5624, 0.4329, 0.6185], ["O", 0.1708, 0.1937, 0.78], ["O", 0.8593, 0.8919, 0.9806], ["O", 0.9513, 0.0113, 0.7215], ["O", 0.6848, 0.0104, 0.9189], ["Al", 0.6422, 0.8901, 0.89], ["O", 0.4898, 0.88, 0.8932], ["O", 0.2563, 0.552, 0.799], ["O", 0.9617, 0.9382, 0.8073], ["O", 0.6927, 0.261, 0.8075], ["O", 0.1515, 0.2139, 0.6794], ["Al", 0.8743, 0.835, 0.9319], ["O", 0.9913, 0.7316, 0.9403], ["O", 0.4645, 0.9777, 0.7759], ["O", 0.486, 0.4252, 0.8628], ["O", 0.0545, 0.798, 0.7407], ["O", 0.3989, 0.7894, 0.9676], ["O", 0.0879, 0.9343, 0.5832], ["O", 0.397, 0.2657, 0.6653], ["O", 0.0936, 0.3869, 0.5493], ["O", 0.3458, 0.9284, 0.5768], ["O", 0.939, 0.5812, 0.6975], ["O", 0.8687, 0.9539, 0.5684], ["O", 0.4923, 0.5729, 0.9261], ["Al", 0.5199, 0.72, 0.7063], ["O", 0.9108, 0.6719, 0.866], ["O", 0.8949, 0.3681, 0.4885], ["O", 0.9183, 0.5159, 0.5598], ["Sn", 0.3622, 0.8727, 0.6406], ["Al", 0.9663, 0.8679, 0.699], ["Sn", 0.8375, 0.0831, 0.6786], ["O", 0.0662, 0.045, 0.4949], ["O", 0.2302, 0.6794, 0.7103], ["O", 0.5441, 0.159, 0.8672], ["O", 0.6294, 0.6586, 0.9939], ["O", 0.2575, 0.1511, 0.6026], ["O", 0.3901, 0.382, 0.9776], ["O", 0.2362, 0.6071, 0.5571], ["Al", 0.5835, 0.0642, 0.6303], ["O", 0.2397, 0.8169, 0.5074], ["O", 0.1453, 0.5953, 0.8713], ["O", 0.0981, 0.3681, 0.8324], ["O", 0.5486, 0.3189, 0.9353], ["O", 0.3257, 0.4069, 0.4737], ["Al", 0.6043, 0.6004, 0.5239], ["O", 0.7428, 0.9569, 0.7646], ["O", 0.7835, 0.3723, 0.5832], ["Al", 0.739, 0.7948, 0.754], ["O", 0.0335, 0.2782, 0.9089], ["Al", 0.4356, 0.4192, 0.9233], ["O", 0.4666, 0.2024, 0.561], ["Al", 0.7057, 0.2732, 0.749], ["Sn", 0.0965, 0.6237, 0.6752], ["Sn", 0.8894, 0.3764, 0.9195], ["O", 0.1602, 0.9675, 0.9106], ["Al", 0.0714, 0.2285, 0.8202], ["O", 0.5985, 0.8209, 0.7359], ["Al", 0.539, 0.565, 0.8504], ["O", 0.891, 0.3308, 0.9802], ["O", 0.0773, 0.5808, 0.4861], ["Sn", 0.9783, 0.758, 0.7964], ["O", 0.608, 0.6669, 0.6648], ["O", 0.1111, 0.7941, 0.8337], ["Sn", 0.7423, 0.0086, 0.5283], ["O", 0.6685, 0.6002, 0.8754], ["O", 0.3486, 0.1308, 0.7257], ["O", 0.032, 0.7763, 0.6598], ["O", 0.4976, 0.6965, 0.5464], ["O", 0.3868, 0.5729, 0.6311]]}, "definitions": "The barrier for holes is the channel's valence edge less the insulator's, and that for electrons is the insulator's conduction edge less the channel's. By our own rule, the glass's valence edge passes over one filled level for every 20 anions, which in oxides usually puts it 0.2 to 0.7 eV under the highest, and with nitrogen can put it further. Its conduction edge passes over up to as many empty levels that are spread over fewer than ten atoms.", "notes_on_the_results": {"why_null": "Most of this design's stacks have no gap, so charge can cross their interfaces and pin the line-up. The mean barriers are left null, as are those of each stack with no gap."}, "run_times": ["r²SCAN and HSE06 on the channel's crystal in our DFT code (8 atoms): 279 s on 16 vCPUs (AMD EPYC).", "melt, quench and vibrations of the glass with PET-MAD, 6 runs (114 atoms): 1,437 to 2,734 s each on 4 vCPUs (AMD EPYC, Intel Xeon).", "r²SCAN relaxation of the glass in our DFT code, 6 runs (114 atoms): 235 to 470 s each on 16 vCPUs (AMD EPYC, Intel Xeon).", "levels of the glass in our DFT code, once with HSE06 and twice with dielectric-dependent PBE0, 6 runs (114 atoms): 297 to 503 s each on 16 vCPUs (AMD EPYC, Intel Xeon).", "melt and quench of the insulator on the channel with PET-MAD, 10 runs (254 atoms): 632 to 1,002 s each on 16 vCPUs (Intel Xeon).", "r²SCAN relaxation of the stack in our DFT code, 10 runs (254 atoms): 338 to 625 s each on 16 vCPUs (AMD EPYC, Intel Xeon)."]}